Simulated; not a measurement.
{"formula": "CuMnSeS", "space_group": "R3m", "property": "magnetocrystalline anisotropy and orbital moments", "method": {"name": "r²SCAN with spin–orbit coupling, in the projected form, by second variation, summed by tetrahedra", "program": "dft", "known_error": "On 20 ferromagnetic metals in our tests, given their measured structures and orders, it had the measured easy direction for 16 and the anisotropy constant within a factor of two for 10, but another order can reverse its sign. r²SCAN has no unique form for spins that can tilt. On 60 random magnets with small cells, in the DFT code but with smearing, older PAW data and coarser k-meshes, the spin–orbit part in its multicollinear form, which we trust less, differed from the projected form's by a median of 21%, and had the other sign for 6. In the projected form, second variation came within 10% of self-consistent runs for 56 of the 58 of those that had both."}, "notes": ["The anisotropy is for 0 K, and includes the dipolar energy. We haven't tested the orbital moments against measurements.", "The remaining notes are on the crystal's structure and ground state.", "Without a U, r²SCAN can turn an insulating sulfide or selenide with moments into a metal, as r²SCAN did GaV₄S₈ in our tests, though most such metals had no gap in HSE06 either.", "r²SCAN can give a metal moments that are too large, or that the real one lacks, and can choose the wrong order."], "caution": "The crystal's structure or ground state is in some doubt; see the notes after the results.", "structure": {"cell": {"a": 3.87, "c": 19.059}, "sites": [["Cu", "3a", 0, 0, 0], ["Mn", "3a", 0, 0, 0.4944], ["Se", "3a", 0, 0, 0.6248], ["S", "3a", 0, 0, 0.1199]], "relaxed_in": "r²SCAN", "starting_structure": "a calculated one from the Alexandria database"}, "values": {"anisotropy_constant_MJ_per_m3": 0.066, "anisotropy_energy_meV_per_magnetic_atom": 0.034, "easy_axis": "[423]", "hard_axis": "[1 0.50 −0.04]", "direction_is_clear_of_the_k_point_error": true, "orbital_moments_μB": {"spins along [423]": {"Cu": 0.007, "Mn": 0.004, "Se": 0.007}, "spins along b": {"Cu": 0.006, "Mn": 0.01, "Se": 0.01}}}, "ground_state": {"method": "r²SCAN", "program": "dft", "energy_above_hull_meV_per_atom": 38, "magnetic_order": "antiferromagnetic"}, "notes_on_the_results": {"notes": ["In the calculated order, spins are opposed in 2/3 of the Mn–Mn pairs at 3.87 Å. The real crystal's pattern can be another.", "Spin–orbit coupling is added to the collinear state by second variation. In r²SCAN the spin moments within atomic spheres are Cu ±0.10, Mn ±4.00, Se ±0.08 μB.", "The easiest direction is [423]. Spins along b cost 0.0341 meV per magnetic atom more, and along [1 0.50 −0.04], the hardest, 0.2182. The barrier between the first two is K = 0.066 MJ/m³, to within about 0.019 from the k-points and how they are summed. The order has less symmetry than the crystal, and this is for the domain whose spins are reversed by the shortest step along [110] and kept by that along b.", "In meV per magnetic atom, the energy along b less that along [423] is made of +0.046 from spin–orbit coupling in second variation with smearing, +0.013 from removing the smearing and −0.024 from the dipolar fields between the atoms (without a sample's shape). Half the change in each element's spin–orbit energy is Cu +0.001, Mn +0.072, Se −0.033, S +0.003. That splits what two elements cause together equally between them, and would add up to the first part if second order were exact.", "Orbital moments are means over a site's atoms, projected on orthogonalised (Löwdin) atomic orbitals, in second variation, and positive where parallel to the atom's spin.", "The dipolar part is summed over the spin density of the run without spin–orbit coupling. It leaves out each atom's field on itself, taking an atom to be all the points that lie nearest to it. With touching spheres as the atoms, it would be −0.023 meV per magnetic atom, in place of −0.024.", "In its projected form, r²SCAN sees the spin density only along the direction that is being tested, so a tilt of the spins away from that direction has no exchange field.", "The finest k-mesh has 2,016 points. The directions' energies are summed on it by tetrahedra, which have no smearing but converge more slowly with the k-mesh. The density, the spin and orbital moments and the elements' shares have a Gaussian smearing of 0.1 eV. The PAW data and the cutoff, of 528 eV, are the defaults of the DFT code.", "The remaining notes are on the crystal's structure and ground state.", "In its magnetic order, a distortion strains the crystal by up to 0.6% and shifts atoms by up to 0.01 Å, which is averaged out in the structure that is given."]}, "run_times": {"this_property": ["r²SCAN single point (8 atoms, 252 k-points, spin-polarised): 53 s on 4 vCPUs (Intel Xeon).", "NumPy and SciPy, dipolar sum over the spin density: 5 s on 4 vCPUs (Intel Xeon).", "r²SCAN single point with force-theorem magnetic anisotropy, continued from the converged state (8 atoms, 252 k-points, 2,016-point k-mesh for the non-self-consistent bands, spin-polarised): 15 min on 4 vCPUs (Intel Xeon).", "Together these used 62 vCPU-minutes."]}}